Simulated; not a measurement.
{"formula": "Ti", "space_group": "Ibam", "property": "orbital make-up of the electronic states", "method": {"name": "r²SCAN, with Löwdin's projections of the states", "program": "our DFT code", "known_error": "In our tests on 61 crystals, our DFT code and VASP agreed within 0.05 eV on a centre and 1 point on a share nine times in ten, but another choice of orbitals often changes a share by 10 to 60% of itself, and typically moves a centre by 0.1 eV, or by 0.3 for an early metal's d and 0.7 for a metal's p."}, "notes": ["Our DFT code projects the states on free atoms' orbitals, made orthogonal by Löwdin's method, and our own script averages over energy, so counts and shares are approximate.", "A shell's centre is the mean energy of the middle 80% of its filled states, over all its element's atoms, and its marks are the means around their 10% and 90% points. Its count includes its share of the bonds, so a formally empty shell has one too.", "Energies are from the Fermi level, and states are counted down to −17 eV. A shell may have gaps between its marks, so its centre is a mean and needn't be a level. Weight in a distant band can pull a mark far out, and the centre too.", "Densities of states are of both spins, and are converged to about 5%, except beside narrow peaks and in dips. Those at the Fermi level are averaged over about 0.1 eV, so beside a steep edge they take in its tail.", "The rest of the states lies in shells that aren't named, such as most elements' outer s, or in no orbital, as between the atoms. Most metals' empty p shells aren't projected on, so their neighbours' counts and shares take in part of that weight."], "caution": "The crystal's structure or ground state is in some doubt; see the notes after the results.", "structure": {"cell": {"a": 4.993, "b": 7.47, "c": 5.565}, "sites": [["Ti", "4a", 0, 0, 0.25], ["Ti", "8j", 0.0869, 0.323, 0]], "relaxed_in": "r²SCAN", "starting_structure": "a calculated one from the Open Quantum Materials Database"}, "values": {"filled_shells": {"Ti 3d": {"electrons_per_atom": 3.0, "centre_eV": -1.3, "lower_mark_eV": -2.5, "upper_mark_eV": -0.4}}, "states_at_the_fermi_level_per_eV_per_atom": 1.0, "mean_states_per_eV_per_atom_in_ranges_from_the_fermi_level": {"−1.5 to 0 eV": 1.39, "−0.3 to 0 eV": 0.8, "0 to 0.3 eV": 1.26, "0 to 1.5 eV": 1.38}, "shares_at_the_fermi_level_percent": {"Ti 3d": 90, "the rest": 10}, "states_at_the_fermi_level_per_eV_per_atom_of_its_element": {"Ti 3d": 0.9}}, "ground_state": {"method": "r²SCAN", "program": "our DFT code", "energy_above_hull_meV_per_atom": 12, "magnetic_order": "none"}, "notes_on_the_results": {"notes": ["Within 1.5 eV of the Fermi level the density of states, per eV and atom and averaged over about 0.1 eV, is highest (2.10) at the upper end of that range. Within 1.5 eV of the Fermi level it is lowest (0.74) at +0.50 eV.", "The remaining notes are on the crystal's structure and ground state.", "The crystal lies 12 meV per atom above another structure of this formula, one from the Materials Project in space group P6/mmm."]}, "run_times": {"this_property": ["Our DFT code, r²SCAN single point with density of states (6 atoms, 9×9×9 k-mesh, 16×16×16 k-mesh for the density of states): 17 s on 16 vCPUs (Intel Xeon)."]}}